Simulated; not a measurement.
{"property": "hyperfine couplings of a paramagnetic defect, as ESR and ENDOR would see them", "host": "wurtzite AlN", "formula": "AlN", "defect": "Hg on a site of Al", "symbol": "Hg_Al", "charge": 0, "spin_S": "1/2", "method": "Every coupling is calculated by DFT, and not measured, in the plane-wave PAW program VASP 6.6.1 (a patched build), with the tensors as in Szász, Hornos, Marsman and Gali (Phys. Rev. B 88, 075202). Each is under its method's name: the screened hybrid HSE06; DD-PBE0, an unscreened hybrid with a share of 1/ε∞ = 0.236 of exact exchange (with ε∞ from r²SCAN in our DFT code); the meta-GGA r²SCAN; or the GGA PBEsol. With less exact exchange a trapped carrier tends to spread further. The cell has 160 sites, on r²SCAN's lattice from our DFT code, with the Γ point alone, a cutoff of 400 eV and the PAW files Al_GW, Hg and N. The starting structure and the spin came from an earlier search over sites, shapes and spins, in r²SCAN and HSE06 in our DFT code. HSE06 relaxed it at that spin, aiming at forces under 0.05 eV/Å. Each method was then made self-consistent at that one structure and spin, from HSE06's orbitals. To show the one k-point's error, which is probably smaller in the hybrids, PBEsol was also run on a 2×2×2 Monkhorst–Pack mesh. The contact term includes VASP's perturbative term for the core's polarisation at N, which VASP finds with a GGA's potential in every method. It leaves out the frozen core's polarisation at Al and Hg. The calculation is scalar-relativistic, with no spin–orbit coupling, and so has no g shift and no orbital term. It has no vibrations either. Nuclear spins, moments and abundances are from EasySpin's table, after Stone (IAEA INDC(NDS)-0658 and 0650).", "lab_check": "For nuclei other than transition-metal guests' own, the method passed its check against 73 measured couplings of 45 centres: HSE06's median error in a coupling's size was 7%, with 65 within 30%. DD-PBE0's was 7%, r²SCAN's 10% and PBEsol's 19%. HSE06's median error in 16 measured quadrupole couplings' sizes was 8%, and 58 of 71 centres had the point group of their source's model. Signs weren't checked, and many of the measured values were read from abstracts or from others' tables. Another 8 measured centres have no finished calculation.", "known_error": "In tests in HSE06 on a few centres, the largest coupling of the atom with the most spin changed by up to 7% in a cell twice as large (5 centres, in SiC, AlN, Si₃N₄ and HfO₂), by up to 3% with a higher cutoff and finer grids (9 centres), and by under 1% when relaxed further (10). In the first two of those tests, weaker couplings changed by up to 11% and 6%. All of those were at the Γ point. For five more centres in smaller cells of InGaZnO₄, In₂O₃ and ZnO, three of them at a mean-value point, the higher cutoff and finer grids changed none by over 4%. In narrower gaps the spin reaches further, and the errors are larger: for Se⁺ in Si, in PBEsol, 512 sites on a mesh changed the nearest Si's coupling by about 20%, and a weaker one by over a factor of two. Each PAW file was tested on a few small radicals or free ions, against all-electron X2C in PySCF in the same functional, with the coupling's operator by our own code. Each isotope below has VASP's error in a for the worst test with s-like spin, and for the worst with pure p or d spin, whose a comes from polarisation alone, where there was such a test. Those errors are percentages of the all-electron HSE06 value, and a positive one lies on the side away from zero. With p or d spin, much of r²SCAN's and PBEsol's difference from HSE06 in a is this error in the core's treatment, so b and the atoms' spins compare the functionals more fairly. The field gradients weren't tested in that way. Quadrupole couplings of B, Zn, Ga, Ge and In may be somewhat off. Searching 47 defects again, with three times the random moves, found a state that was over 0.1 eV lower at 5 of their 154 stable charges (3%), all in oxides.", "definitions": "Couplings are for H = S·A·I, with the state's whole spin S, and include the sign of the isotope's magnetic moment. The isotropic part a is the contact term. The axial part b is half of the dipolar principal value of largest size, so an axial tensor has a + 2b along its axis and a − b across it. At g = 2, 28.0 MHz splits a line by 1 mT. Vzz is the electric field gradient's principal value of largest size, and η is |Vxx − Vyy|/|Vzz|. In the methods other than HSE06, b and Vzz are from the principal values whose axes lie nearest to HSE06's. An atom's spin is the net spin, in electrons, of all the space that is nearer to it than to any other atom, so a vacancy's is shared among its neighbours. The parts by angular momentum are those within its PAW sphere, which misses much of a diffuse orbital and can take in some of a neighbour's. Places are in Å from the defect's middle. They and the axes are in the Cartesian frame of the primitive cell below. A small v is a vacancy.", "notes": ["The a of Hg is rough here, as it leaves out the core's polarisation. VASP's term for that is 13% of it in HSE06, 14% of it in DD-PBE0, 18% of it in r²SCAN and 59% of it in PBEsol.", "The quadrupole coupling of Al may be somewhat too small, through its PAW file."], "structure_in_HSE06": {"in_words": "One Hg lies on a 4-fold site of Al, with 4 N at 2.16 to 2.27 Å.", "atoms_as_element_x_y_z_spin": ["Hg 0.00 0.00 0.00 0.10", "N -1.80 -1.05 -0.59 0.06", "N 1.80 -1.05 -0.59 0.06", "N 0.00 2.08 -0.59 0.06", "N 0.00 -0.01 2.27 0.54"]}, "spin_on_all_atoms_by_element": {"HSE06": {"Al": 0.0, "Hg": 0.1, "N": 0.9}, "DD-PBE0": {"Al": 0.0, "Hg": 0.1, "N": 0.9}, "r²SCAN": {"Al": 0.01, "Hg": 0.1, "N": 0.89}, "PBEsol": {"Al": 0.03, "Hg": 0.11, "N": 0.86}, "PBEsol on the mesh": {"Al": 0.03, "Hg": 0.11, "N": 0.86}}, "isotopes": {"¹⁹⁹Hg": {"I": "1/2", "γ/2π_MHz/T": 7.712, "natural_abundance_percent": 16.87, "tests_on_radicals": {"with s-like spin": {"all_electron_a_in_HSE06_MHz": 6331, "VASP's_error_percent": {"HSE06": 7, "r²SCAN": 8, "PBEsol": 13}}, "VASP's_error_in_b_in_HSE06_percent": 9}}, "¹⁴N": {"I": "1", "γ/2π_MHz/T": 3.078, "Q_barn": 0.02044, "natural_abundance_percent": 99.632, "tests_on_radicals": {"with s-like spin": {"all_electron_a_in_HSE06_MHz": 127, "VASP's_error_percent": {"HSE06": 2, "r²SCAN": 13, "PBEsol": 5}}, "with pure p spin": {"all_electron_a_in_HSE06_MHz": 26.2, "VASP's_error_percent": {"HSE06": 6, "r²SCAN": 67, "PBEsol": 22}}, "VASP's_error_in_b_in_HSE06_percent": 3}}, "²⁷Al": {"I": "5/2", "γ/2π_MHz/T": 11.103, "Q_barn": 0.1466, "natural_abundance_percent": 100.0, "tests_on_radicals": {"with s-like spin": {"all_electron_a_in_HSE06_MHz": 640, "VASP's_error_percent": {"HSE06": -1, "r²SCAN": -5, "PBEsol": 0}}, "with pure p spin": {"all_electron_a_in_HSE06_MHz": -118, "VASP's_error_percent": {"HSE06": 4, "r²SCAN": 11, "PBEsol": -4}}, "VASP's_error_in_b_in_HSE06_percent": 0}}}, "about_the_shells": "No symmetry was imposed on the runs. The approximate point group has those of the crystal's operations that keep the nearby atoms within 0.07 Å (0.2 Å in a flexible network, if its bonds match), and the main spins and their couplings within 15%, in HSE06 or on a mesh if one was run. Spins and tensors are averaged over it, since the supercell and its k-point often have less symmetry than the defect. Where they split like nuclei by more than that, the group found is too low. A shell is the nuclei of one element that lie about as far from the defect's middle and whose principal values match within about 5% of the largest, by symmetry or by chance. Its values are their mean, and its place, neighbours and axis are those of one of them. Only the defect's own atoms, those with the most spin and the most strongly coupled are given, and none that lies nearly as close to the defect's image in the next cell. The values are for one frozen structure, whose spin can be gathered on fewer atoms than ESR finds. A real centre that hops or tunnels between like distortions shows their average, and one on another of the host's sites may differ.", "approximate_point_group": "C3v", "shells": [{"nucleus": "¹⁹⁹Hg", "count": 1, "role": "the defect's own", "place_Å": "0.00 0.00 0.00", "from_the_nearest_atom_with_the_most_spin_Å": 2.27, "neighbours": "4 N at 2.16 to 2.27 Å", "spin_on_each_atom": {"HSE06": 0.097, "DD-PBE0": 0.098, "r²SCAN": 0.102, "PBEsol": 0.11, "PBEsol on the mesh": 0.112}, "spin_in_its_sphere_in_HSE06": {"s": -0.018, "p": 0.028, "d": 0.09}, "isotropic_a_MHz": {"HSE06": -1320, "DD-PBE0": -1295, "r²SCAN": -964, "PBEsol": -279, "PBEsol on the mesh": -271}, "axial_b_MHz": {"HSE06": 132, "DD-PBE0": 132, "r²SCAN": 123, "PBEsol": 116, "PBEsol on the mesh": 118}, "principal_values_in_HSE06_MHz": [-1452, -1452, -1056], "axis_of_b_in_HSE06": "0.00 0.00 1.00"}, {"nucleus": "¹⁴N", "count": 1, "role": "the one with the most spin in HSE06", "place_Å": "0.00 -0.01 2.27", "neighbours": "3 Al at 1.89 Å and 1 Hg at 2.27 Å", "spin_on_each_atom": {"HSE06": 0.541, "DD-PBE0": 0.539, "r²SCAN": 0.49, "PBEsol": 0.396, "PBEsol on the mesh": 0.404}, "spin_in_its_sphere_in_HSE06": {"s": 0.013, "p": 0.366}, "isotropic_a_MHz": {"HSE06": 16.2, "DD-PBE0": 15.6, "r²SCAN": 31.3, "PBEsol": 11.1, "PBEsol on the mesh": 11.6}, "core's_part_of_a_in_HSE06_MHz": -26.8, "axial_b_MHz": {"HSE06": 26.7, "DD-PBE0": 26.7, "r²SCAN": 24.9, "PBEsol": 19.4, "PBEsol on the mesh": 19.8}, "principal_values_in_HSE06_MHz": [69.6, -10.6, -10.6], "axis_of_b_in_HSE06": "0.00 0.00 1.00", "quadrupole_coupling_eQVzz/h_MHz": {"HSE06": 5.34, "DD-PBE0": 5.33, "r²SCAN": 4.95, "PBEsol": 4.31, "PBEsol on the mesh": 4.34}, "η_in_HSE06": 0.0}, {"nucleus": "²⁷Al", "count": 3, "place_Å": "1.61 -0.94 2.60", "from_the_nearest_atom_with_the_most_spin_Å": 1.89, "neighbours": "4 N at 1.87 to 1.89 Å", "spin_on_each_atom": {"HSE06": -0.002, "DD-PBE0": -0.002, "r²SCAN": -0.003, "PBEsol": 0.0, "PBEsol on the mesh": 0.0}, "spin_in_its_sphere_in_HSE06": {"s": -0.002, "p": -0.004, "d": 0.003}, "isotropic_a_MHz": {"HSE06": -20.5, "DD-PBE0": -20.3, "r²SCAN": -18.9, "PBEsol": -14.1, "PBEsol on the mesh": -14.3}, "axial_b_MHz": {"HSE06": 0.64, "DD-PBE0": 0.64, "r²SCAN": 0.43, "PBEsol": 0.43, "PBEsol on the mesh": 0.46}, "principal_values_in_HSE06_MHz": [-21.3, -21.0, -19.2], "axis_of_b_in_HSE06": "0.86 -0.50 0.06", "quadrupole_coupling_eQVzz/h_MHz": {"HSE06": 4.7, "DD-PBE0": 4.7, "r²SCAN": 4.36, "PBEsol": 4.22, "PBEsol on the mesh": 4.22}, "η_in_HSE06": 0.07}, {"nucleus": "¹⁴N", "count": 1, "place_Å": "0.00 -0.01 -2.98", "from_the_nearest_atom_with_the_most_spin_Å": 5.25, "neighbours": "4 Al at 1.91 to 1.92 Å", "spin_on_each_atom": {"HSE06": 0.027, "DD-PBE0": 0.027, "r²SCAN": 0.031, "PBEsol": 0.033, "PBEsol on the mesh": 0.035}, "spin_in_its_sphere_in_HSE06": {"s": 0.002, "p": 0.019}, "isotropic_a_MHz": {"HSE06": 4.79, "DD-PBE0": 4.77, "r²SCAN": 5.83, "PBEsol": 4.55, "PBEsol on the mesh": 4.68}, "core's_part_of_a_in_HSE06_MHz": -1.33, "axial_b_MHz": {"HSE06": 1.42, "DD-PBE0": 1.41, "r²SCAN": 1.62, "PBEsol": 1.64, "PBEsol on the mesh": 1.74}, "principal_values_in_HSE06_MHz": [7.62, 3.37, 3.37], "axis_of_b_in_HSE06": "0.00 0.00 1.00", "quadrupole_coupling_eQVzz/h_MHz": {"HSE06": 0.22, "DD-PBE0": 0.22, "r²SCAN": 0.24, "PBEsol": 0.25, "PBEsol on the mesh": 0.25}, "η_in_HSE06": 0.0}, {"nucleus": "¹⁴N", "count": 3, "place_Å": "1.80 -1.05 -0.59", "from_the_nearest_atom_with_the_most_spin_Å": 3.54, "neighbours": "3 Al at 1.83 to 1.87 Å and 1 Hg at 2.16 Å", "spin_on_each_atom": {"HSE06": 0.059, "DD-PBE0": 0.059, "r²SCAN": 0.06, "PBEsol": 0.06, "PBEsol on the mesh": 0.061}, "spin_in_its_sphere_in_HSE06": {"s": 0.001, "p": 0.042}, "isotropic_a_MHz": {"HSE06": 0.91, "DD-PBE0": 0.83, "r²SCAN": 2.31, "PBEsol": 0.67, "PBEsol on the mesh": 0.68}, "core's_part_of_a_in_HSE06_MHz": -3.08, "axial_b_MHz": {"HSE06": 3.24, "DD-PBE0": 3.23, "r²SCAN": 3.25, "PBEsol": 3.05, "PBEsol on the mesh": 3.03}, "principal_values_in_HSE06_MHz": [7.38, -2.34, -2.32], "axis_of_b_in_HSE06": "-0.56 0.32 0.76", "quadrupole_coupling_eQVzz/h_MHz": {"HSE06": 2.06, "DD-PBE0": 2.06, "r²SCAN": 2.05, "PBEsol": 1.96, "PBEsol on the mesh": 1.99}, "η_in_HSE06": 0.26}, {"nucleus": "¹⁴N", "count": 3, "place_Å": "1.56 -0.91 4.49", "from_the_nearest_atom_with_the_most_spin_Å": 2.86, "neighbours": "4 Al at 1.89 Å", "spin_on_each_atom": {"HSE06": 0.037, "DD-PBE0": 0.037, "r²SCAN": 0.039, "PBEsol": 0.041, "PBEsol on the mesh": 0.041}, "spin_in_its_sphere_in_HSE06": {"s": 0.002, "p": 0.027}, "isotropic_a_MHz": {"HSE06": 2.93, "DD-PBE0": 2.89, "r²SCAN": 3.69, "PBEsol": 2.02, "PBEsol on the mesh": 1.9}, "core's_part_of_a_in_HSE06_MHz": -1.99, "axial_b_MHz": {"HSE06": 2.12, "DD-PBE0": 2.11, "r²SCAN": 2.23, "PBEsol": 2.2, "PBEsol on the mesh": 2.17}, "principal_values_in_HSE06_MHz": [7.16, 0.84, 0.8], "axis_of_b_in_HSE06": "0.51 -0.29 0.81", "quadrupole_coupling_eQVzz/h_MHz": {"HSE06": -0.08, "DD-PBE0": -0.08, "r²SCAN": -0.08, "PBEsol": -0.09, "PBEsol on the mesh": -0.07}}, {"nucleus": "²⁷Al", "count": 1, "place_Å": "0.00 -0.01 -4.90", "from_the_nearest_atom_with_the_most_spin_Å": 7.17, "neighbours": "4 N at 1.89 to 1.92 Å", "spin_on_each_atom": {"HSE06": 0.003, "DD-PBE0": 0.003, "r²SCAN": 0.004, "PBEsol": 0.004, "PBEsol on the mesh": 0.005}, "spin_in_its_sphere_in_HSE06": {"p": 0.002, "d": 0.001}, "isotropic_a_MHz": {"HSE06": 4.05, "DD-PBE0": 4.2, "r²SCAN": 5.4, "PBEsol": 5.18, "PBEsol on the mesh": 5.04}, "axial_b_MHz": {"HSE06": 0.94, "DD-PBE0": 0.94, "r²SCAN": 1.09, "PBEsol": 1.18, "PBEsol on the mesh": 1.27}, "principal_values_in_HSE06_MHz": [5.93, 3.12, 3.12], "axis_of_b_in_HSE06": "0.00 0.00 1.00", "quadrupole_coupling_eQVzz/h_MHz": {"HSE06": 2.62, "DD-PBE0": 2.62, "r²SCAN": 2.62, "PBEsol": 2.62, "PBEsol on the mesh": 2.62}, "η_in_HSE06": 0.0}, {"nucleus": "²⁷Al", "count": 1, "place_Å": "0.00 -0.01 5.05", "from_the_nearest_atom_with_the_most_spin_Å": 2.78, "neighbours": "4 N at 1.89 to 1.90 Å", "spin_on_each_atom": {"HSE06": -0.002, "DD-PBE0": -0.002, "r²SCAN": -0.002, "PBEsol": 0.0, "PBEsol on the mesh": 0.0}, "spin_in_its_sphere_in_HSE06": {"p": -0.002}, "isotropic_a_MHz": {"HSE06": 3.58, "DD-PBE0": 3.66, "r²SCAN": 3.32, "PBEsol": 3.89, "PBEsol on the mesh": 5.09}, "axial_b_MHz": {"HSE06": 0.33, "DD-PBE0": 0.33, "r²SCAN": 0.31, "PBEsol": 0.37, "PBEsol on the mesh": 0.38}, "principal_values_in_HSE06_MHz": [4.24, 3.26, 3.26], "axis_of_b_in_HSE06": "0.00 0.00 1.00", "quadrupole_coupling_eQVzz/h_MHz": {"HSE06": 1.52, "DD-PBE0": 1.52, "r²SCAN": 1.6, "PBEsol": 1.62, "PBEsol on the mesh": 1.59}, "η_in_HSE06": 0.0}], "agreement_between_methods": {"about": "Each is against HSE06. The overlap is 1 − Σ|s − s′|/Σ(|s| + |s′|) over all atoms, and is 1 where their spins are the same. The counts and the mean are over the shells above that have a principal value of 5 MHz or more in HSE06, and the mean is of the changes' sizes, in the principal value whose axis lies nearest to that of HSE06's largest. DD-PBE0 has nearly HSE06's share of exact exchange in this host, so their agreement is little test.", "DD-PBE0": {"overlap_of_the_atoms'_spins": 1.0, "shells_with_the_same_sign_of_a": "7 of 7", "same_strongest_shell": true, "mean_change_in_the_largest_principal_value_percent": 1}, "r²SCAN": {"overlap_of_the_atoms'_spins": 0.95, "shells_with_the_same_sign_of_a": "7 of 7", "same_strongest_shell": true, "mean_change_in_the_largest_principal_value_percent": 19}, "PBEsol": {"overlap_of_the_atoms'_spins": 0.86, "shells_with_the_same_sign_of_a": "7 of 7", "same_strongest_shell": true, "mean_change_in_the_largest_principal_value_percent": 26}}, "host_crystal": {"space_group": "P6_3mc", "primitive_cell_Å": ["3.1071 0.0000 0.0000", "-1.5536 2.6908 0.0000", "0.0000 0.0000 4.9789"], "supercell_matrix": [[-4, 0, 0], [1, -2, 2], [2, 5, 0]], "nearest_image_Å": 12.4}, "run_times": ["a rough start in PBEsol or PBEsol+U, an HSE06 relaxation, and the couplings in HSE06 and then in the three other methods, and in PBEsol on a mesh, in VASP (160 atoms): 2,556 s on 16 vCPUs (Intel Xeon)."]}